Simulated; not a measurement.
{"formula": "C16H20Cl2NiO10", "space_group": "P-1", "property": "band gap", "method": {"name": "HSE06, without phonons or spin–orbit coupling", "program": "dft", "known_error": "In our tests on 44 magnetic insulators of 3d metals, HSE06 missed the measured gap, mostly an edge of absorption, by 0.7 eV on average, and was usually too wide."}, "notes": ["The least direct gap is taken within one spin.", "Excitations within a partly filled d shell can absorb light far below this gap.", "Coordinates of k are in the reciprocal axes of the conventional cell.", "The remaining notes are on the crystal's structure and ground state.", "r²SCAN+rVV10 can choose the wrong magnetic order, or give one to a crystal that really has none."], "caution": "The crystal's structure or ground state is in some doubt; see the notes after the results.", "structure": {"cell": {"a": 4.825, "b": 5.531, "c": 18.029, "alpha": 95.65, "beta": 91.36, "gamma": 94.93}, "sites": [["Ni", "1a", 0, 0, 0], ["H", "2i", 0.1308, 0.5325, 0.4171], ["H", "2i", 0.1682, 0.1963, 0.6671], ["H", "2i", 0.1568, 0.8205, 0.2287], ["H", "2i", 0.1901, 0.7446, 0.0995], ["H", "2i", 0.1731, 0.5808, 0.7489], ["H", "2i", 0.2428, 0.3876, 0.0471], ["H", "2i", 0.4065, 0.9803, 0.1029], ["H", "2i", 0.4122, 0.4552, 0.8084], ["H", "2i", 0.4437, 0.2719, 0.9861], ["H", "2i", 0.4519, 0.5536, 0.3139], ["C", "2i", 0.032, 0.033, 0.672], ["C", "2i", 0.0386, 0.8324, 0.6194], ["C", "2i", 0.1355, 0.3776, 0.3755], ["C", "2i", 0.123, 0.6721, 0.8654], ["C", "2i", 0.1502, 0.9764, 0.27], ["C", "2i", 0.319, 0.3877, 0.3173], ["C", "2i", 0.3054, 0.618, 0.7996], ["C", "2i", 0.3274, 0.1869, 0.2645], ["O", "2i", 0.0955, 0.4672, 0.1315], ["O", "2i", 0.2047, 0.8513, 0.9116], ["O", "2i", 0.2832, 0.8655, 0.0699], ["O", "2i", 0.2531, 0.3109, 0.9956], ["O", "2i", 0.4996, 0.1781, 0.2058], ["Cl", "2i", 0.2674, 0.8487, 0.5469]], "relaxed_in": "r²SCAN+rVV10", "starting_structure": "a measured one from the Crystallography Open Database"}, "values": {"band_gap_eV": 4.35, "gap_type": "between opposite spins", "valence_top_at": "zone-boundary point k = (0.5, 0, −0.5)", "conduction_bottom_at": "zone-boundary point k = (0, 0, 0.5)", "least_direct_gap_eV": 4.5, "least_direct_gap_at": "zone-boundary point k = (0.5, 0, −0.5)"}, "ground_state": {"method": "r²SCAN+rVV10", "program": "dft", "energy_above_hull_meV_per_atom": 202, "band_gap_eV": 3.38, "magnetic_order": "ferromagnetic", "kind_of_order_is_decided_in_this_method": false}, "notes_on_the_results": {"notes": ["The valence top is in the minority spin, and the conduction bottom in the other.", "The remaining notes are on the crystal's structure and ground state.", "Its volume ends 7% smaller than in the measured structure from which it began. The calculation leaves out thermal and zero-point expansion.", "The magnetic order is undecided, since the lowest states are too close to rank with confidence."]}, "run_times": {"this_property": ["HSE06 single point with band energies (49 atoms, 12 k-points, bands at 6 k-points, spin-polarised): 60 s on 16 vCPUs (AMD EPYC)."]}}